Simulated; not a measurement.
{"formula": "Rb2KInBr4", "space_group": "P2/m", "property": "relaxed structure and formation energy", "method": {"name": "r²SCAN+rVV10", "program": "dft"}, "notes": ["A learned potential took the relaxation's first steps, and DFT finished it. No distortion of lower symmetry was looked for, except any that an order of spins or orbitals brings, so the crystal may be unstable against one.", "The hull is built from a list of measured and predicted phases of these elements, in the same method. Most of those were relaxed by a learned potential and then loosely by DFT, which in a few left the potential's cell as it was.", "A label such as Rb1 counts that element's sites, in the structure's order.", "The formation energy is relative to bcc Rb, bcc K, fcc In and solid Br₂.", "Our list of phases has no other structure of this formula, so none was compared.", "The gap of a halide in r²SCAN+rVV10 is typically 25 to 35% too narrow, by our tests."], "structure": {"cell": {"a": 8.177, "b": 4.74, "c": 8.237, "beta": 109.44}, "sites": [["Rb", "1a", 0, 0, 0], ["Rb", "1f", 0, 0.5, 0.5], ["K", "1e", 0.5, 0.5, 0], ["In", "1g", 0.5, 0, 0.5], ["Br", "2m", 0.2621, 0, 0.7558], ["Br", "2n", 0.2604, 0.5, 0.251]], "relaxed_in": "r²SCAN+rVV10", "before_relaxation": {"source": "a calculated one from the Alexandria database", "space_group": "P2/m", "cell": {"a": 8.378, "b": 4.853, "c": 8.394, "beta": 109.51}, "sites": [["Rb", "1a", 0, 0, 0], ["Rb", "1f", 0, 0.5, 0.5], ["K", "1e", 0.5, 0.5, 0], ["In", "1g", 0.5, 0, 0.5], ["Br", "2m", 0.2612, 0, 0.7543], ["Br", "2n", 0.2608, 0.5, 0.2525]]}}, "values": {"formation_energy_eV_per_atom": -1.647, "energy_above_hull_meV_per_atom": 31, "cohesive_energy_eV_per_atom": 3.04, "band_gap_eV": 3.31, "gap_is_direct": false, "least_direct_gap_eV": 3.41, "density_g_per_cm3": 3.56, "volume_Å3_per_atom": 37.63, "magnetic_order": "none", "dimensions_of_bonding": 3, "is_polar": false, "nearest_neighbours_Å": {"K–Br": 3.29, "In–Br": 3.31, "Rb–Br": 3.39}, "neighbours": {"Rb1": "6 Br at 3.39 Å [RbBr₆ octahedron]", "Rb2": "6 Br at 3.41 Å [RbBr₆ octahedron]", "K": "6 Br at 3.29 Å [KBr₆ octahedron]", "In": "6 Br at 3.31 Å [InBr₆ octahedron]", "Br1": "2 K at 3.29 Å, 1 In at 3.31 Å and 3 Rb (1 at 3.39 and 2 at 3.41 Å)", "Br2": "1 K at 3.29 Å, 2 In at 3.31 Å and 3 Rb (2 at 3.39 and 1 at 3.41 Å)"}, "lowest_mixture_of_other_formulas": [{"formula": "Rb3InBr6", "space_group": "Pnma", "share_of_atoms": 0.417, "formation_energy_eV_per_atom": -1.648, "structure_is_by_analogy": true}, {"formula": "KBr", "space_group": "Fm-3m", "share_of_atoms": 0.25, "formation_energy_eV_per_atom": -1.979, "structure_is_from": "the Materials Project"}, {"formula": "RbBr", "space_group": "Pm-3m", "share_of_atoms": 0.25, "formation_energy_eV_per_atom": -1.985, "structure_is_from": "the Materials Project"}, {"formula": "In", "share_of_atoms": 0.083}], "energy_above_that_mixture_meV_per_atom": 31}, "notes_on_the_results": {"notes": ["Through its 6 Br, In shares edges with 2 In. That count leaves out Rb and K.", "The RbBr in the mixture lies 3 meV per atom below its usual form, which is in space group Fm-3m (COD 9009737).", "No moments survive from a start with parallel spins.", "The band gap is indirect, from the zone-boundary point k = (0.5, 0.5, 0) to the zone-boundary point k = (0.5, 0, 0). The least direct gap lies at the zone-boundary point k = (0.5, 0, 0). Here k is in the reciprocal axes of the conventional cell."], "on_the_method": {"known_error": "On compounds with a large volume per atom in our tests, it missed measured formation enthalpies by 0.06 eV per atom and volumes by 1.7% on average. Its competing phases and elements may have used any of our builds. Put on one zero, their energies agreed within 0.13 meV per atom in nine of ten, but about one magnetic run in fifty ended in another state."}}, "run_times": {"relaxation_and_ground_state": ["The learned potential PET-MAD, first guess at the structure, which DFT may not use (8 atoms): 10 s on 4 vCPUs (AMD EPYC).", "r²SCAN+rVV10 single point (8 atoms, 32 k-points, spin-polarised): 11 s on 4 vCPUs (Intel Xeon).", "r²SCAN+rVV10 relaxation (8 atoms, 32 k-points, 5 steps): 26 s on 4 vCPUs (Intel Xeon).", "r²SCAN+rVV10 relaxation (8 atoms, 120 k-points, 2 steps): 10 s on 16 vCPUs (Intel Xeon).", "r²SCAN+rVV10 single point with band energies, 2 runs (8 atoms, 32 k-points): 5 s (bands at 56 k-points) and 7 s (bands at 96 k-points) on 16 vCPUs.", "Together these used 9.0 vCPU-minutes."]}}